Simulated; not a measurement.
{"series": "Monolayers of SnS's type, with Si and X above, Sn and S below", "what_changes": "the element X", "about": "These values are gathered from the members' own records, and the series may have further members that aren't given here. A pair of members is compared in the methods that have both. The methods disagree on it if two put it in opposite orders, each by more than any stated margin, and it's otherwise too close to tell if one is within that margin. Signs are counted likewise. A percentage is null where the mean size is within the margin. Agreement between methods doesn't show that they're right.", "quantities": [{"quantity": "the size of the polarisation along x, in pC/m", "methods_and_checks": ["Plane-wave PAW DFT in VASP, for free-standing layers with static nuclei, each in its method's own structure. Any values in HSE06 or the RPA are instead single points on the r²SCAN+rVV10 structures. Each layer's type of structure is assumed, and it may never have been made in that form. The layer has two puckered planes, in a rectangular cell of 4 atoms. Its polar shift is the metals' along x (armchair), against the chalcogens that they face across the layer. The barrier is the top of the path over the polar form, with that form's lattice held. A free lattice could instead turn its polar axis by way of the form with the shift along the diagonal, which lies far lower. Polarisations, energies and gaps weren't checked against measurements. r²SCAN+rVV10's polar displacements are 21% off those measured in bulk crystals."], "members": [{"member": "SnSiSSe (Si and Se above, Sn and S below)", "note": "In r²SCAN+rVV10, r²SCAN, PBEsol and LDA another form lies lower. In PBEsol and LDA its energies are single points with 20×20 k-points, which is finer than in most cases. Its own record lists a doubt.", "r²SCAN+rVV10": 500.0, "r²SCAN": 513.0, "PBEsol": 313.0, "LDA": 308.0, "HSE06": 497.0}, {"member": "SnSiS₂ (Si and S above, Sn and S below)", "note": "In r²SCAN+rVV10, r²SCAN, PBEsol and LDA another form lies lower. Its own record lists a doubt.", "r²SCAN+rVV10": 536.0, "r²SCAN": 546.0, "PBEsol": 468.0, "LDA": 438.0, "HSE06": 535.0}], "agreement": {"margin": 2.0, "all methods": {"on_each_member's_sign": {"agree": 2, "disagree": 0}, "on_each_pair's_order": {"agree": 1, "disagree": 0}}, "r²SCAN against r²SCAN+rVV10": {"on_each_member's_sign": {"agree": 2, "disagree": 0}, "on_each_pair's_order": {"agree": 1, "disagree": 0}, "mean_difference": 11.5, "mean_absolute_difference_as_percent_of_the_mean_size": 2.2, "mean_absolute_difference_in_changes_between_members_as_percent_of_their_mean_size": 8.3}, "PBEsol against r²SCAN+rVV10": {"on_each_member's_sign": {"agree": 2, "disagree": 0}, "on_each_pair's_order": {"agree": 1, "disagree": 0}, "mean_difference": -128.0, "mean_absolute_difference_as_percent_of_the_mean_size": 24.6, "mean_absolute_difference_in_changes_between_members_as_percent_of_their_mean_size": 330.6}, "LDA against r²SCAN+rVV10": {"on_each_member's_sign": {"agree": 2, "disagree": 0}, "on_each_pair's_order": {"agree": 1, "disagree": 0}, "mean_difference": -145.0, "mean_absolute_difference_as_percent_of_the_mean_size": 28.0, "mean_absolute_difference_in_changes_between_members_as_percent_of_their_mean_size": 261.1}, "HSE06 against r²SCAN+rVV10": {"on_each_member's_sign": {"agree": 2, "disagree": 0}, "on_each_pair's_order": {"agree": 1, "disagree": 0}, "mean_difference": -2.0, "mean_absolute_difference_as_percent_of_the_mean_size": 0.4, "mean_absolute_difference_in_changes_between_members_as_percent_of_their_mean_size": 5.6}}}, {"quantity": "the barrier to uniform reversal with the lattice held, in meV per cell", "methods_and_checks": ["Plane-wave PAW DFT in VASP, for free-standing layers with static nuclei, each in its method's own structure. Any values in HSE06 or the RPA are instead single points on the r²SCAN+rVV10 structures. Each layer's type of structure is assumed, and it may never have been made in that form. The layer has two puckered planes, in a rectangular cell of 4 atoms. Its polar shift is the metals' along x (armchair), against the chalcogens that they face across the layer. The barrier is the top of the path over the polar form, with that form's lattice held. A free lattice could instead turn its polar axis by way of the form with the shift along the diagonal, which lies far lower. Polarisations, energies and gaps weren't checked against measurements. r²SCAN+rVV10's polar displacements are 21% off those measured in bulk crystals."], "members": [{"member": "SnSiSSe (Si and Se above, Sn and S below)", "note": "In r²SCAN+rVV10, r²SCAN, PBEsol and LDA another form lies lower. In PBEsol and LDA its energies are single points with 20×20 k-points, which is finer than in most cases. Its own record lists a doubt.", "r²SCAN+rVV10": 538.82, "r²SCAN": 637.37, "PBEsol": 55.81, "LDA": 46.38, "HSE06": 545.77}, {"member": "SnSiS₂ (Si and S above, Sn and S below)", "note": "In r²SCAN+rVV10, r²SCAN, PBEsol and LDA another form lies lower. Its own record lists a doubt.", "r²SCAN+rVV10": 821.62, "r²SCAN": 912.08, "PBEsol": 416.12, "LDA": 306.1, "HSE06": 840.54}], "agreement": {"margin": 0.5, "all methods": {"on_each_member's_sign": {"agree": 2, "disagree": 0}, "on_each_pair's_order": {"agree": 1, "disagree": 0}}, "r²SCAN against r²SCAN+rVV10": {"on_each_member's_sign": {"agree": 2, "disagree": 0}, "on_each_pair's_order": {"agree": 1, "disagree": 0}, "mean_difference": 94.5, "mean_absolute_difference_as_percent_of_the_mean_size": 13.9, "mean_absolute_difference_in_changes_between_members_as_percent_of_their_mean_size": 2.9}, "PBEsol against r²SCAN+rVV10": {"on_each_member's_sign": {"agree": 2, "disagree": 0}, "on_each_pair's_order": {"agree": 1, "disagree": 0}, "mean_difference": -444.0, "mean_absolute_difference_as_percent_of_the_mean_size": 65.3, "mean_absolute_difference_in_changes_between_members_as_percent_of_their_mean_size": 27.4}, "LDA against r²SCAN+rVV10": {"on_each_member's_sign": {"agree": 2, "disagree": 0}, "on_each_pair's_order": {"agree": 1, "disagree": 0}, "mean_difference": -504.0, "mean_absolute_difference_as_percent_of_the_mean_size": 74.1, "mean_absolute_difference_in_changes_between_members_as_percent_of_their_mean_size": 8.2}, "HSE06 against r²SCAN+rVV10": {"on_each_member's_sign": {"agree": 2, "disagree": 0}, "on_each_pair's_order": {"agree": 1, "disagree": 0}, "mean_difference": 12.9, "mean_absolute_difference_as_percent_of_the_mean_size": 1.9, "mean_absolute_difference_in_changes_between_members_as_percent_of_their_mean_size": 4.2}}}, {"quantity": "the energy with no polar shift over the polar form's, on that form's lattice, in meV per cell", "methods_and_checks": ["Plane-wave PAW DFT in VASP, for free-standing layers with static nuclei, each in its method's own structure. Any values in HSE06 or the RPA are instead single points on the r²SCAN+rVV10 structures. Each layer's type of structure is assumed, and it may never have been made in that form. The layer has two puckered planes, in a rectangular cell of 4 atoms. Its polar shift is the metals' along x (armchair), against the chalcogens that they face across the layer. The barrier is the top of the path over the polar form, with that form's lattice held. A free lattice could instead turn its polar axis by way of the form with the shift along the diagonal, which lies far lower. Polarisations, energies and gaps weren't checked against measurements. r²SCAN+rVV10's polar displacements are 21% off those measured in bulk crystals."], "members": [{"member": "SnSiSSe (Si and Se above, Sn and S below)", "note": "In r²SCAN+rVV10, r²SCAN, PBEsol and LDA another form lies lower. In PBEsol and LDA its energies are single points with 20×20 k-points, which is finer than in most cases. Its own record lists a doubt.", "r²SCAN+rVV10": 618.72, "r²SCAN": 769.64, "PBEsol": 72.79, "LDA": 60.93, "HSE06": 647.84}, {"member": "SnSiS₂ (Si and S above, Sn and S below)", "note": "In r²SCAN+rVV10, r²SCAN, PBEsol and LDA another form lies lower. Its own record lists a doubt.", "r²SCAN+rVV10": 980.66, "r²SCAN": 1129.2, "PBEsol": 453.9, "LDA": 336.8, "HSE06": 998.85}], "agreement": {"margin": 0.5, "all methods": {"on_each_member's_sign": {"agree": 2, "disagree": 0}, "on_each_pair's_order": {"agree": 1, "disagree": 0}}, "r²SCAN against r²SCAN+rVV10": {"on_each_member's_sign": {"agree": 2, "disagree": 0}, "on_each_pair's_order": {"agree": 1, "disagree": 0}, "mean_difference": 150.0, "mean_absolute_difference_as_percent_of_the_mean_size": 18.7, "mean_absolute_difference_in_changes_between_members_as_percent_of_their_mean_size": 0.7}, "PBEsol against r²SCAN+rVV10": {"on_each_member's_sign": {"agree": 2, "disagree": 0}, "on_each_pair's_order": {"agree": 1, "disagree": 0}, "mean_difference": -536.0, "mean_absolute_difference_as_percent_of_the_mean_size": 67.1, "mean_absolute_difference_in_changes_between_members_as_percent_of_their_mean_size": 5.3}, "LDA against r²SCAN+rVV10": {"on_each_member's_sign": {"agree": 2, "disagree": 0}, "on_each_pair's_order": {"agree": 1, "disagree": 0}, "mean_difference": -601.0, "mean_absolute_difference_as_percent_of_the_mean_size": 75.1, "mean_absolute_difference_in_changes_between_members_as_percent_of_their_mean_size": 23.8}, "HSE06 against r²SCAN+rVV10": {"on_each_member's_sign": {"agree": 2, "disagree": 0}, "on_each_pair's_order": {"agree": 1, "disagree": 0}, "mean_difference": 23.7, "mean_absolute_difference_as_percent_of_the_mean_size": 3.0, "mean_absolute_difference_in_changes_between_members_as_percent_of_their_mean_size": 3.0}}}, {"quantity": "the polar shift along x, in Å", "methods_and_checks": ["Plane-wave PAW DFT in VASP, for free-standing layers with static nuclei, each in its method's own structure. Any values in HSE06 or the RPA are instead single points on the r²SCAN+rVV10 structures. Each layer's type of structure is assumed, and it may never have been made in that form. The layer has two puckered planes, in a rectangular cell of 4 atoms. Its polar shift is the metals' along x (armchair), against the chalcogens that they face across the layer. The barrier is the top of the path over the polar form, with that form's lattice held. A free lattice could instead turn its polar axis by way of the form with the shift along the diagonal, which lies far lower. Polarisations, energies and gaps weren't checked against measurements. r²SCAN+rVV10's polar displacements are 21% off those measured in bulk crystals."], "members": [{"member": "SnSiSSe (Si and Se above, Sn and S below)", "note": "In r²SCAN+rVV10, r²SCAN, PBEsol and LDA another form lies lower. In PBEsol and LDA its energies are single points with 20×20 k-points, which is finer than in most cases. Its own record lists a doubt.", "r²SCAN+rVV10": 0.626, "r²SCAN": 0.687, "PBEsol": 0.298, "LDA": 0.281}, {"member": "SnSiS₂ (Si and S above, Sn and S below)", "note": "In r²SCAN+rVV10, r²SCAN, PBEsol and LDA another form lies lower. Its own record lists a doubt.", "r²SCAN+rVV10": 0.719, "r²SCAN": 0.776, "PBEsol": 0.533, "LDA": 0.471}], "agreement": {"margin": 0.01, "all methods": {"on_each_member's_sign": {"agree": 2, "disagree": 0}, "on_each_pair's_order": {"agree": 1, "disagree": 0}}, "r²SCAN against r²SCAN+rVV10": {"on_each_member's_sign": {"agree": 2, "disagree": 0}, "on_each_pair's_order": {"agree": 1, "disagree": 0}, "mean_difference": 0.059, "mean_absolute_difference_as_percent_of_the_mean_size": 8.8, "mean_absolute_difference_in_changes_between_members_as_percent_of_their_mean_size": 4.3}, "PBEsol against r²SCAN+rVV10": {"on_each_member's_sign": {"agree": 2, "disagree": 0}, "on_each_pair's_order": {"agree": 1, "disagree": 0}, "mean_difference": -0.257, "mean_absolute_difference_as_percent_of_the_mean_size": 38.2, "mean_absolute_difference_in_changes_between_members_as_percent_of_their_mean_size": 152.7}, "LDA against r²SCAN+rVV10": {"on_each_member's_sign": {"agree": 2, "disagree": 0}, "on_each_pair's_order": {"agree": 1, "disagree": 0}, "mean_difference": -0.296, "mean_absolute_difference_as_percent_of_the_mean_size": 44.1, "mean_absolute_difference_in_changes_between_members_as_percent_of_their_mean_size": 104.3}}}, {"quantity": "the gap, in eV", "methods_and_checks": ["Plane-wave PAW DFT in VASP, for free-standing layers with static nuclei, each in its method's own structure. Any values in HSE06 or the RPA are instead single points on the r²SCAN+rVV10 structures. Each layer's type of structure is assumed, and it may never have been made in that form. The layer has two puckered planes, in a rectangular cell of 4 atoms. Its polar shift is the metals' along x (armchair), against the chalcogens that they face across the layer. The barrier is the top of the path over the polar form, with that form's lattice held. A free lattice could instead turn its polar axis by way of the form with the shift along the diagonal, which lies far lower. Polarisations, energies and gaps weren't checked against measurements. r²SCAN+rVV10's polar displacements are 21% off those measured in bulk crystals."], "members": [{"member": "SnSiSSe (Si and Se above, Sn and S below)", "note": "In r²SCAN+rVV10, r²SCAN, PBEsol and LDA another form lies lower. In PBEsol and LDA its energies are single points with 20×20 k-points, which is finer than in most cases. Its own record lists a doubt.", "r²SCAN+rVV10": 1.103, "r²SCAN": 1.253, "PBEsol": 0.582, "PBEsol with spin–orbit coupling": 0.52, "LDA": 0.555, "HSE06": 1.421}, {"member": "SnSiS₂ (Si and S above, Sn and S below)", "note": "In r²SCAN+rVV10, r²SCAN, PBEsol and LDA another form lies lower. Its own record lists a doubt.", "r²SCAN+rVV10": 1.182, "r²SCAN": 1.223, "PBEsol": 0.736, "PBEsol with spin–orbit coupling": 0.724, "LDA": 0.736, "HSE06": 1.549}], "agreement": {"margin": 0.02, "all methods": {"on_each_member's_sign": {"agree": 2, "disagree": 0}, "on_each_pair's_order": {"agree": 0, "disagree": 1}}, "r²SCAN against r²SCAN+rVV10": {"on_each_member's_sign": {"agree": 2, "disagree": 0}, "on_each_pair's_order": {"agree": 0, "disagree": 1}, "mean_difference": 0.0955, "mean_absolute_difference_as_percent_of_the_mean_size": 8.4, "mean_absolute_difference_in_changes_between_members_as_percent_of_their_mean_size": 138.0}, "PBEsol against r²SCAN+rVV10": {"on_each_member's_sign": {"agree": 2, "disagree": 0}, "on_each_pair's_order": {"agree": 1, "disagree": 0}, "mean_difference": -0.483, "mean_absolute_difference_as_percent_of_the_mean_size": 42.3, "mean_absolute_difference_in_changes_between_members_as_percent_of_their_mean_size": 94.9}, "PBEsol with spin–orbit coupling against r²SCAN+rVV10": {"on_each_member's_sign": {"agree": 2, "disagree": 0}, "on_each_pair's_order": {"agree": 1, "disagree": 0}, "mean_difference": -0.52, "mean_absolute_difference_as_percent_of_the_mean_size": 45.6, "mean_absolute_difference_in_changes_between_members_as_percent_of_their_mean_size": 158.2}, "LDA against r²SCAN+rVV10": {"on_each_member's_sign": {"agree": 2, "disagree": 0}, "on_each_pair's_order": {"agree": 1, "disagree": 0}, "mean_difference": -0.497, "mean_absolute_difference_as_percent_of_the_mean_size": 43.5, "mean_absolute_difference_in_changes_between_members_as_percent_of_their_mean_size": 129.1}, "HSE06 against r²SCAN+rVV10": {"on_each_member's_sign": {"agree": 2, "disagree": 0}, "on_each_pair's_order": {"agree": 1, "disagree": 0}, "mean_difference": 0.343, "mean_absolute_difference_as_percent_of_the_mean_size": 30.0, "mean_absolute_difference_in_changes_between_members_as_percent_of_their_mean_size": 62.0}}}]}